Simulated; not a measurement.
{"formula": "NiO", "space_group": "Fm-3m", "property": "relaxed structure and ground state", "method": {"name": "r²SCAN", "program": "dft", "in_general": "The crystal is relaxed with density functional theory in a plane-wave PAW code, using r²SCAN, a meta-GGA functional, with spin. DFT starts from a learned potential's guess (PET-MAD or PET-OMat) where that lies near the starting structure, and from the starting structure too where the guess goes far. A few collinear magnetic orders are tried wherever a moment survives, and the relaxation keeps the starting symmetry unless such an order lowers it. All this is at 0 K, for perfectly ordered crystals, without zero-point energy, spin–orbit coupling, a Hubbard U or long-range dispersion forces."}, "structure": {"cell": {"a": 4.163}, "sites": [["Ni", "4a", 0, 0, 0], ["O", "4b", 0.5, 0.5, 0.5]], "relaxed_in": "r²SCAN", "starting_structure": "a measured one from the Crystallography Open Database", "before_relaxation": {"space_group": "Fm-3m", "cell": {"a": 4.177}, "sites": [["Ni", "4a", 0, 0, 0], ["O", "4b", 0.5, 0.5, 0.5]]}}, "values": {"volume_Å3_per_atom": 9.02, "density_g_per_cm3": 6.88, "formation_energy_eV_per_atom": -1.167, "cohesive_energy_eV_per_atom": 4.91, "band_gap_eV": 2.37, "least_direct_gap_eV": 2.59, "magnetic_order": "antiferromagnetic", "net_spin_moment_μB_per_formula_unit": 0.0, "largest_atomic_spin_moment_μB": 1.57}, "measured": ["Measured at an unlisted temperature: a = 4.177 Å (Malingowski et al., Inorganic Chemistry, 2012; COD 4329325). The relaxed volume is 1.0% smaller."], "notes_on_the_results": {"notes": ["Relaxed NiO: space group Fm-3m, 2 atoms in the primitive cell, 9.02 Å³ per atom, 6.88 g/cm³", "Neighbours: Ni has 6 O at 2.08 Å [NiO₆ octahedron]. O has 6 Ni at 2.08 Å. The shortest Ni–Ni distance is 2.94 Å.", "Formation energy: −1.167 eV per atom, from ferromagnetic fcc Ni (space group Fm-3m) and O₂ molecules.", "Cohesive energy: 4.91 eV per atom, from free atoms. The elements' own are Ni 4.65, O 2.84. The calculated values leave out spin–orbit coupling, which lowers the cohesive energy of this crystal by 0.04 eV per atom, to 4.87. That estimate has only the changes in the elements' own cohesive energies.", "Magnetism: antiferromagnetic, with no net moment. Spins are opposed in half of the Ni–Ni pairs at 2.94 Å and in all at 4.16 Å. The spins form alternating (111) layers, 2.4 Å apart. The pairs that O bridges at over 140° are Ni–O–Ni at 4.16 Å (180°), all opposed. The moments within atomic spheres, whose radii are about 0.4 of each atom's shortest bond and so grow with it, are Ni ±1.57 μB.", "This is the lowest state found from seven collinear starts. On the structure relaxed from parallel spins, rougher runs with fewer k-points give the states these energies in meV per Ni, by the share of Ni–Ni pairs that are opposed: this order (half at 2.96 Å and all at 4.19 Å), −164; 1/4 at 2.96 Å and half at 4.19 Å, −91; 1/3 at 2.96 Å and 1/3 at 4.19 Å, −55; 2/3 at 2.96 Å and 1/3 at 4.19 Å, −43; parallel, 0. With each relaxed and with the full k-points, this state lies 168 meV per Ni below parallel spins. The list leaves out further states, from +27 up.", "This order strains the crystal by up to 0.3%, which is averaged out in the structure above.", "Band gap (r²SCAN): 2.37 eV, indirect. The least direct gap is 2.59 eV. That is in the zone of the magnetic cell, which is twice as large as the crystal's primitive cell and folds its bands."]}, "run_times": {"this_calculation": ["r²SCAN single point, 13 runs: from 1 s (2 atoms, 9×9×9 k-mesh, light settings) to 18 s (2 atoms, 18×18×18 k-mesh, spin-polarised) on 4 vCPUs (Intel Xeon), summing to 70 s.", "r²SCAN relaxation, 2 runs (spin-polarised): 8 s (4 atoms, 256 k-points, 5 steps) and 14 s (2 atoms, 10×10×10 k-mesh, 4 steps) on 4 vCPUs (Intel Xeon).", "r²SCAN single point with band energies, 3 runs (4 atoms, 1,323 k-points, spin-polarised): from 7 s (bands at 11 k-points) to 16 s (bands at 37 k-points) on 4 vCPUs (Intel Xeon), summing to 31 s.", "Together these used 8.2 vCPU-minutes."]}}